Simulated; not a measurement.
{"material": "amorphous SiO₂/largely crystalline HfO₂ with an oxide layer of Gd, at 3.6×10¹⁴ cations/cm²", "family": "thinner and thicker dipole layers between amorphous silica and largely crystalline hafnia", "design": {"dopant": "Gd", "codopant": null, "share": 50, "cations": 4}, "added_cations_1e14_per_cm2": {"Gd": 3.63}, "method": "Learned potentials made this structure. NEP89 quenched the two films, and PET-MAD relaxed them, and then, with every mass set to 25 u, melted the middle of the stack at 5000 K, held it at 3200 K for 4.5 ps, cooled it to 1400 K in 9 ps and then to 100 K, and relaxed it. r²SCAN in VASP at 420 eV (PAW, Γ point, dipole correction) then relaxed it for up to 12 steps, towards 0.12 eV/Å. Atoms tagged 0 stayed where the potentials put them, and those tagged 2 moved as one body. A threshold shift is the vacuum step of a blank, which is the same stack with a layer of HfO₂, less this stack's. The learned potential is poor for open 4f shells, so it melted Y in place of Gd, and only the DFT relaxation tells the two apart. There Gd is trivalent, with its 4f electrons held in the core, so their levels are left out of the gap. Our DFT code has no PAW file of Eu, Gd or Yb with 4f in the core, so VASP calculated these cells. The undoped ones are our DFT code's. The blank's layer has as many cations as this one. What HSE06 adds to the blank is taken from a blank with eight. No cell was tested for whether bonds still join the silica to the hafnia.", "check_against_measurements": "At this dose the method failed its check. With La, Al and Y, mean shifts from the blank were 0.165 V off, where predicting no shift gives 0.166, though the three came out in the measured order. From the stack with no layer, which wasn't the check's zero, they were 0.05 V off. The measured values were interpolated or scaled from other doses, and the other elements and quantities are unchecked at this one. Measured with Gd alone, in other stacks: about −0.35 V from a cap of unknown dose, though +0.11 V without the gate's silicon overlayer (Caraveo-Frescas et al., Applied Physics Letters, 2012).", "limits": "There is no silicon channel, gate metal or fixed charge, and the layer was put at the interface by hand. The potentials have no explicit long-range electrostatics. PET-MAD's energies favour large dipoles more than r²SCAN's do, so it probably exaggerates differences between layers. The slab's free faces can set its gap. The melt's height is fixed by an assumed volume for each oxide, which the added thickness mostly repeats.", "note": "This is one small glass. Its step scatters from glass to glass by 0.6 to 1.2 V, depending on the layer, so only the mean of many is a prediction. A state's shares are of its weight inside VASP's PAW spheres, and another division would give other shares.", "zero_of_the_shifts": "The blank only adds HfO₂ to HfO₂, which should shift nothing, yet its vacuum step lies 0.21 ± 0.05 V from that of the stack with no layer, for an unknown cause. So the zero of these shifts is unsure by about that much, and those from the blank were mostly more negative than the measured ones.", "threshold_shift_of_all_cells_V": {"mean": -0.266, "standard_error": 0.08, "cells": 127, "mean_from_the_stack_with_no_layer": -0.051}, "r2SCAN": {"vacuum_step_hafnia_less_silica_eV": -1.601, "slab_gap_eV": 4.193, "highest_filled_state_shares": {"O": 0.92, "Si": 0.0, "Hf": 0.0, "Gd": 0.08}, "lowest_empty_state_shares": {"O": 0.15, "Si": 0.0, "Hf": 0.85, "Gd": 0.0}, "threshold_shift_V": -0.318, "largest_force_left_eV_per_angstrom": 0.388, "dopants": {"Gd": {"effective_coordination_number": 4.9, "oxygen_bond_angstrom": 2.236, "share_of_its_oxygens_on_Si": 0.42, "share_of_its_oxygens_on_Hf": 0.74}}, "Si_O_Si_bridges": 44, "oxygens_on_one_Si": 8, "O_O_bonds": 0}, "structure_from_the_learned_potentials": {"cell_angstrom": [10.5, 10.5, 28.0], "elements": "O O O O O O O O Si O Si O O O Si O Si O O Si O Si O O Si Si Si O O O Si O O O Si O Si O O O Si O O O O O O O O Si Si Si Si O Si O O O O Si O O Si O Si O Si O O O Si Si Hf O O Hf Hf O O O O Hf O O O O O Hf O Hf O O O O Hf O O Hf O Hf O Hf O O O O O O Hf O O O O Hf Hf Hf O Hf O O Hf O O O Hf O Hf O O O Hf Hf O O Hf O Hf O O O Hf O Hf O O Gd O O O Gd O Gd Gd O", "tags": "0010101011011011001010000001111001010101011010001010001011110011101010112121222212122121111211212112121222112222121121221121221221221121111212111111111111", "positions_angstrom": [[5.346, 7.885, 5.56], [6.791, 5.822, 5.96], [9.128, 8.037, 13.735], [0.037, 2.566, 6.776], [10.229, 7.537, 11.331], [3.437, 4.273, 8.195], [0.088, 2.984, 12.045], [1.665, 0.792, 5.808], [3.692, 9.036, 11.364], [6.12, 0.704, 10.238], [1.586, 2.216, 6.57], [7.411, 5.217, 10.118], [8.538, 10.269, 10.262], [2.336, 8.826, 7.306], [7.167, 10.257, 9.427], [1.76, 3.415, 10.032], [7.77, 0.373, 6.408], [4.191, 5.452, 5.936], [6.229, 4.34, 12.312], [1.474, 7.513, 7.782], [6.019, 3.17, 14.617], [8.383, 5.905, 6.23], [7.542, 0.557, 8.004], [5.347, 9.317, 7.756], [9.937, 8.491, 6.02], [5.214, 8.133, 8.871], [2.143, 9.734, 5.945], [10.254, 1.734, 9.782], [4.69, 8.793, 12.599], [6.31, 6.871, 12.128], [10.049, 0.261, 10.447], [5.153, 6.782, 7.955], [8.458, 3.424, 8.095], [5.046, 2.036, 12.34], [2.932, 2.97, 9.01], [4.115, 8.206, 10.009], [5.375, 6.476, 6.358], [0.577, 6.296, 13.48], [8.534, 5.994, 7.855], [2.188, 8.503, 11.637], [9.028, 3.075, 6.597], [8.631, 5.735, 12.424], [9.877, 4.456, 9.849], [8.937, 9.77, 6.109], [4.176, 6.521, 13.81], [9.098, 7.178, 5.483], [3.725, 9.862, 5.504], [1.899, 6.135, 7.003], [0.545, 9.624, 9.869], [8.52, 4.809, 8.965], [9.763, 6.899, 12.784], [2.922, 4.879, 6.764], [5.168, 9.394, 6.128], [10.449, 7.977, 7.474], [10.426, 1.645, 12.998], [0.84, 8.941, 5.241], [6.66, 8.675, 9.534], [10.387, 0.356, 12.022], [1.084, 1.465, 14.087], [0.971, 8.215, 10.583], [6.382, 10.398, 5.694], [2.355, 1.893, 7.956], [5.354, 7.473, 13.337], [4.171, 2.399, 9.854], [5.21, 3.435, 13.196], [8.192, 1.866, 5.9], [4.784, 1.323, 10.894], [2.261, 3.598, 5.972], [1.546, 7.277, 9.373], [8.988, 4.465, 5.745], [0.207, 3.177, 10.424], [7.174, 5.55, 11.732], [3.994, 2.397, 22.334], [9.354, 7.618, 18.889], [2.704, 4.15, 22.704], [5.541, 7.546, 17.508], [1.328, 4.149, 21.234], [0.206, 9.4, 20.938], [7.986, 5.892, 20.744], [7.98, 9.394, 20.743], [8.42, 4.035, 15.672], [3.99, 9.397, 22.335], [3.928, 2.922, 16.972], [5.459, 5.898, 20.936], [5.144, 7.647, 22.755], [6.884, 4.141, 19.028], [2.732, 9.398, 20.752], [7.756, 2.192, 15.157], [9.345, 0.57, 18.936], [0.215, 0.524, 17.482], [9.836, 5.934, 17.093], [7.95, 7.646, 22.696], [6.807, 0.51, 19.026], [6.707, 0.456, 15.386], [1.327, 7.65, 21.236], [7.009, 6.122, 17.092], [2.699, 0.648, 22.706], [3.021, 9.465, 18.574], [1.505, 7.654, 19.081], [3.996, 5.897, 22.332], [6.94, 9.15, 17.168], [6.579, 4.149, 21.229], [1.55, 9.472, 17.153], [10.391, 7.65, 22.759], [5.146, 4.148, 22.757], [2.702, 7.65, 22.708], [3.722, 3.855, 13.735], [9.269, 1.882, 16.727], [9.239, 9.397, 22.327], [2.736, 5.901, 20.751], [0.208, 2.4, 20.938], [5.455, 9.4, 20.939], [4.089, 0.737, 18.542], [9.24, 2.399, 22.328], [5.752, 0.362, 17.25], [0.322, 7.702, 17.408], [5.142, 0.649, 22.759], [2.77, 2.366, 18.519], [7.949, 0.65, 22.692], [10.389, 0.648, 22.756], [10.152, 3.961, 16.574], [4.064, 7.699, 18.94], [7.952, 4.151, 22.705], [6.792, 7.637, 19.145], [6.572, 0.649, 21.227], [7.982, 2.406, 20.744], [8.242, 9.291, 18.705], [0.211, 5.9, 20.943], [10.393, 4.147, 22.758], [1.568, 0.641, 19.101], [1.325, 0.649, 21.234], [9.24, 5.896, 22.33], [6.704, 2.274, 17.161], [1.235, 4.192, 15.386], [6.574, 7.649, 21.226], [2.025, 4.227, 18.977], [2.819, 6.072, 18.514], [4.409, 5.796, 17.305], [9.524, 9.319, 16.879], [2.734, 2.395, 20.752], [8.286, 5.797, 18.59], [5.456, 2.4, 20.939], [8.108, 2.352, 18.636], [4.435, 9.278, 17.019], [8.971, 1.673, 13.743], [2.308, 5.908, 14.523], [1.328, 2.182, 17.077], [3.694, 0.132, 11.077], [6.169, 7.9, 14.682], [5.813, 4.24, 16.714], [9.399, 3.923, 18.54], [7.881, 9.065, 15.036], [2.552, 2.576, 15.099], [1.92, 6.622, 16.749]]}, "structure_after_r2SCAN": {"cell_angstrom": [10.5, 10.5, 28.0], "elements": "O O O O O O O O Si O Si O O O Si O Si O O Si O Si O O Si Si Si O O O Si O O O Si O Si O O O Si O O O O O O O O Si Si Si Si O Si O O O O Si O O Si O Si O Si O O O Si Si Hf O O Hf Hf O O O O Hf O O O O O Hf O Hf O O O O Hf O O Hf O Hf O Hf O O O O O O Hf O O O O Hf Hf Hf O Hf O O Hf O O O Hf O Hf O O O Hf Hf O O Hf O Hf O O O Hf O Hf O O Gd O O O Gd O Gd Gd O", "tags": "0010101011011011001010000001111001010101011010001010001011110011101010112121222212122121111211212112121222112222121121221121221221221121111212111111111111", "positions_angstrom": [[5.346, 7.885, 5.56], [6.791, 5.822, 5.96], [9.246, 7.925, 13.614], [0.037, 2.566, 6.776], [10.126, 7.584, 11.144], [3.437, 4.273, 8.195], [0.076, 2.767, 12.065], [1.665, 0.792, 5.808], [3.639, 9.024, 11.346], [6.111, 0.599, 10.18], [1.586, 2.216, 6.57], [7.378, 5.317, 9.985], [8.572, 10.228, 10.228], [2.336, 8.826, 7.306], [7.198, 10.196, 9.387], [1.759, 3.38, 10.067], [7.77, 0.373, 6.408], [4.191, 5.452, 5.936], [6.115, 4.469, 11.959], [1.474, 7.513, 7.782], [6.121, 3.339, 14.229], [8.383, 5.905, 6.23], [7.542, 0.557, 8.004], [5.347, 9.317, 7.756], [9.937, 8.491, 6.02], [5.214, 8.133, 8.871], [2.143, 9.734, 5.945], [10.274, 1.69, 9.724], [4.581, 8.723, 12.614], [6.421, 7.029, 11.992], [10.104, 0.188, 10.314], [5.153, 6.782, 7.955], [8.458, 3.424, 8.095], [5.169, 2.01, 12.196], [2.932, 2.97, 9.01], [4.118, 8.215, 10.01], [5.375, 6.476, 6.358], [0.652, 6.168, 13.051], [8.534, 5.994, 7.855], [2.126, 8.504, 11.594], [9.028, 3.075, 6.597], [8.616, 5.693, 12.273], [9.822, 4.38, 9.925], [8.937, 9.77, 6.109], [4.532, 6.32, 13.774], [9.098, 7.178, 5.483], [3.725, 9.862, 5.504], [1.899, 6.135, 7.003], [0.586, 9.579, 9.674], [8.52, 4.809, 8.965], [9.784, 6.824, 12.577], [2.922, 4.879, 6.764], [5.168, 9.394, 6.128], [10.449, 7.977, 7.474], [10.428, 1.356, 12.928], [0.84, 8.941, 5.241], [6.694, 8.618, 9.496], [10.58, 0.165, 11.866], [0.955, 1.171, 14.154], [0.947, 8.203, 10.491], [6.382, 10.398, 5.694], [2.355, 1.893, 7.956], [5.464, 7.483, 13.253], [4.186, 2.362, 9.797], [5.228, 3.506, 12.876], [8.192, 1.866, 5.9], [4.8, 1.268, 10.801], [2.261, 3.598, 5.972], [1.582, 7.222, 9.358], [8.988, 4.465, 5.745], [0.198, 3.103, 10.442], [7.164, 5.644, 11.571], [4.224, 2.448, 21.744], [9.545, 7.707, 18.284], [2.934, 4.201, 22.114], [5.747, 7.699, 16.826], [1.558, 4.199, 20.645], [0.436, 9.45, 20.348], [8.216, 5.943, 20.154], [8.21, 9.444, 20.153], [8.621, 4.069, 15.016], [4.22, 9.448, 21.745], [4.226, 2.544, 16.43], [5.689, 5.948, 20.347], [5.374, 7.698, 22.166], [7.083, 4.228, 18.47], [2.962, 9.448, 20.162], [7.799, 2.256, 14.734], [9.561, 0.631, 18.325], [0.4, 0.584, 16.828], [10.016, 5.974, 16.53], [8.18, 7.696, 22.106], [7.007, 0.64, 18.497], [6.574, 0.651, 14.876], [1.557, 7.7, 20.646], [7.214, 6.228, 16.534], [2.929, 0.698, 22.116], [3.178, 9.488, 18.005], [1.698, 7.71, 18.495], [4.226, 5.948, 21.742], [7.057, 9.381, 16.65], [6.809, 4.199, 20.64], [1.696, 9.507, 16.576], [10.621, 7.7, 22.17], [5.376, 4.198, 22.167], [2.932, 7.701, 22.118], [3.691, 3.836, 13.281], [9.424, 1.965, 16.176], [9.469, 9.448, 21.737], [2.966, 5.952, 20.161], [0.438, 2.45, 20.348], [5.685, 9.45, 20.35], [4.258, 0.721, 18.228], [9.47, 2.449, 21.738], [5.761, 0.592, 16.78], [0.474, 7.761, 16.82], [5.372, 0.699, 22.169], [2.957, 2.337, 18.022], [8.179, 0.7, 22.102], [10.619, 0.699, 22.166], [10.295, 4.013, 16.001], [4.264, 7.782, 18.286], [8.182, 4.201, 22.115], [6.998, 7.725, 18.538], [6.802, 0.7, 20.637], [8.212, 2.457, 20.154], [8.404, 9.384, 18.121], [0.441, 5.951, 20.353], [10.623, 4.197, 22.168], [1.737, 0.665, 18.516], [1.555, 0.699, 20.644], [9.47, 5.947, 21.74], [6.947, 2.37, 16.656], [1.435, 4.073, 14.886], [6.804, 7.7, 20.636], [2.332, 4.258, 18.392], [3.021, 6.148, 17.946], [4.577, 5.859, 16.77], [9.66, 9.402, 16.304], [2.964, 2.446, 20.163], [8.486, 5.894, 18.017], [5.686, 2.45, 20.349], [8.357, 2.386, 18.093], [4.548, 9.454, 16.457], [8.913, 1.165, 13.515], [2.455, 5.81, 14.061], [1.514, 2.256, 16.618], [3.676, 0.124, 11.086], [6.279, 8.012, 14.56], [6.022, 4.384, 16.246], [9.576, 3.992, 17.96], [8.056, 9.36, 14.555], [2.728, 2.376, 14.646], [2.069, 6.638, 16.202]]}, "run_times": ["melt and quench of 2 cells with the learned potential PET-MAD, 64 runs (154 atoms): 1,945 to 4,539 s each on 4 vCPUs (AMD EPYC, Intel Xeon).", "r²SCAN relaxation in VASP, 128 runs (154 atoms): 628 to 22,147 s each on 16 vCPUs (AMD EPYC, Intel Xeon).", "HSE06 single point in VASP, 4 runs (154 atoms): 990 to 1,889 s each on 16 vCPUs (AMD EPYC)."]}